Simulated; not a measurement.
{"formula": "Na2BaSrBr6", "space_group": "R3", "property": "band gap", "method": {"name": "HSE06, without phonons or spin–orbit coupling, but for the values that name the coupling", "program": "dft"}, "notes": ["The change that spin–orbit coupling makes to the gap is from HSE06 made self-consistent with it."], "values": {"band_gap_eV": 5.64, "gap_type": "direct", "valence_top_at": "Γ", "conduction_bottom_at": "Γ", "least_direct_gap_eV": 5.64, "band_gap_with_spin_orbit_eV": 5.49, "least_direct_gap_with_spin_orbit_eV": 5.49}, "structure": {"cell": {"a": 7.639, "c": 20.05}, "sites": [["Na", "3a", 0, 0, 0], ["Na", "3a", 0, 0, 0.4947], ["Ba", "3a", 0, 0, 0.2057], ["Sr", "3a", 0, 0, 0.6969], ["Br", "9b", 0.022, 0.3176, 0.0916], ["Br", "9b", 0.0163, 0.6174, 0.259]], "relaxed_in": "r²SCAN+rVV10", "starting_structure": "a calculated one from the Alexandria database"}, "ground_state": {"method": "r²SCAN+rVV10", "program": "dft", "energy_above_hull_meV_per_atom": 64, "band_gap_eV": 5.03, "magnetic_order": "none"}, "notes_on_the_results": {"on_the_method": {"known_error": "In our tests on ten ionic halides to which it gave 4 to 6 eV, HSE06 was 1.1 to 2.6 eV narrower than the measured band gap."}}, "run_times": {"this_property": ["HSE06 single point with band energies (10 atoms, 16 k-points, bands at 2 k-points): 17 s on 16 vCPUs (Intel Xeon).", "r²SCAN+SOC single point with band energies (10 atoms, 25 k-points, with a search for the band edges over many further k-points): 7 s on 16 vCPUs (AMD EPYC).", "HSE06+SOC single point (10 atoms, 16 k-points): 35 s on 16 vCPUs (Intel Xeon).", "r²SCAN single point, 2 runs (10 atoms): 5 s (3×3×3 k-mesh) and 19 s (5×5×5 k-mesh) on 4 vCPUs (Intel Xeon).", "r²SCAN single point with band energies, 2 runs (10 atoms, 3×3×3 k-mesh): 9 s (bands at 3 k-points) and 16 s (bands at 50 k-points) on 4 vCPUs (Intel Xeon).", "Together these used 19 vCPU-minutes."]}}